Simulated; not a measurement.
{"material": "amorphous Fe₆₅Hf₂₀Co₉Si₆", "nominal_atomic_percent": {"Co": 9.0, "Fe": 65.0, "Hf": 20.0, "Si": 6.0}, "how_its_cells_were_made": "The learned potential PET-OMat-S 1.0 cooled 4 melts of about 100 atoms (starting temperature 2100 to 2500 K) at 24 to 28 K/ps, with its pressure corrected to DFT's, to 45% of their starting temperature, and then to 300 K in a few ps. VASP, in r²SCAN at one k-point, with collinear spin from a ferromagnetic start, then relaxed each glass's atoms and volume at 0 K. So fast a quench leaves more disorder than a real glass has, and the composition may really crystallise or unmix.", "cell": "Number 3 of 4. One cell's values scatter about the glass's.", "atoms_in_the_cell": {"Co": 8, "Fe": 64, "Hf": 20, "Si": 6}, "structure": {"method": "A learned potential's quench, relaxed in r²SCAN by VASP.", "cubic_cell_side_angstrom": 11.025, "positions_angstrom": {"Co": [[9.42, 7.49, 1.47], [8.22, 1.43, 8.36], [6.46, 8.11, 4.43], [9.28, 5.55, 2.73], [3.94, 8.68, 0.56], [3.86, 0.91, 8.84], [5.55, 4.7, 5.9], [2.01, 1.96, 2.76]], "Fe": [[4.5, 9.53, 9.06], [1.46, 8.99, 1.03], [8.83, 1.18, 5.95], [6.85, 8.45, 8.61], [1.48, 4.09, 6.81], [10.94, 2.52, 7.8], [5.87, 9.44, 6.63], [10.65, 1.63, 2.28], [0.42, 10.06, 10.0], [6.53, 5.11, 10.47], [2.18, 10.22, 8.23], [4.91, 4.73, 8.28], [2.79, 4.38, 1.81], [7.5, 4.01, 2.18], [2.63, 3.98, 4.49], [5.15, 4.27, 1.13], [5.2, 0.2, 4.53], [2.77, 8.31, 2.98], [2.4, 8.33, 9.68], [6.41, 10.89, 8.83], [7.48, 10.22, 4.77], [9.03, 5.41, 10.8], [8.72, 7.8, 3.96], [3.42, 5.49, 6.66], [6.39, 9.25, 0.02], [2.23, 6.56, 0.3], [7.87, 3.17, 10.85], [3.62, 4.71, 10.37], [8.18, 10.12, 7.15], [2.01, 1.32, 7.06], [8.04, 7.59, 10.51], [1.16, 0.46, 0.86], [4.16, 6.49, 1.54], [9.29, 3.55, 6.32], [1.46, 1.34, 9.45], [5.08, 0.15, 11.0], [10.33, 7.96, 6.0], [0.22, 5.77, 1.45], [9.31, 3.19, 3.77], [5.26, 8.74, 2.51], [9.07, 0.48, 3.57], [7.42, 0.61, 10.92], [9.81, 3.67, 1.21], [3.41, 8.15, 7.2], [7.64, 8.98, 2.14], [8.71, 10.03, 9.65], [5.57, 7.04, 6.67], [7.9, 7.83, 6.31], [1.0, 2.83, 0.77], [2.23, 6.1, 8.64], [9.37, 8.18, 8.26], [5.96, 2.07, 1.39], [2.88, 0.93, 4.71], [5.44, 4.35, 3.48], [4.27, 2.36, 3.16], [2.94, 3.22, 8.6], [1.71, 6.95, 5.7], [1.89, 6.02, 3.2], [6.63, 0.04, 2.4], [4.0, 10.84, 6.76], [0.84, 10.74, 3.13], [4.21, 9.08, 4.85], [7.06, 3.21, 7.09], [6.43, 0.87, 6.62]], "Hf": [[10.52, 5.81, 7.7], [9.77, 10.15, 1.21], [10.87, 7.49, 10.33], [4.33, 6.49, 4.27], [5.77, 2.53, 9.4], [10.78, 5.32, 4.83], [1.7, 9.73, 5.53], [6.92, 2.22, 4.3], [3.55, 10.8, 2.3], [7.47, 5.79, 8.14], [4.31, 2.61, 6.28], [10.66, 10.88, 7.65], [0.16, 8.08, 3.28], [7.65, 5.4, 4.81], [3.4, 2.18, 0.29], [0.7, 4.34, 9.96], [10.02, 1.52, 10.37], [0.33, 1.94, 5.02], [4.82, 6.99, 9.78], [6.8, 6.52, 1.88]], "Si": [[0.9, 8.21, 7.79], [0.59, 3.82, 2.88], [2.8, 10.54, 10.57], [10.06, 10.1, 5.03], [8.36, 1.75, 1.76], [9.1, 3.68, 8.82]]}}, "density": {"method": "The volume that VASP's r²SCAN gave after the learned potential's quench.", "known_error": "Against 31 measured amorphous metals it was 3% high on average, and its root-mean-square error in a change was 9%.", "g_per_cm3": 9.64}}